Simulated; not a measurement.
{"formula": "Mg3CdTe4", "space_group": "P-4m2", "property": "point defect", "of": {"defect": "Te on Cd's site"}, "method": {"name": "r²SCAN+rVV10 supercell at one k-point, searched from several starting structures in PBEsol, corrected for its size, and set against HSE06's band edges", "program": "VASP 6.6.1, with our DFT code for the band edges and the permittivity, and pydefect 0.10.1 for the correction", "known_error": "This sort of defect wasn't checked systematically, but donors' levels deeper than 0.1 eV were 0.4 eV from measured ones on average, and anion vacancies' 0.6 eV; formation energies were 0.5 eV off for Schottky and Frenkel pairs, nearly all in halides, and a like calculation of neutral oxygen vacancies was 0.8 eV off."}, "notes": ["Charges from +4 to −2 were calculated, in a supercell of 48 atoms whose images lie 10.2 Å apart. There, at one mean-value k-point, away from Γ, VASP relaxed 24 defect structures with PBEsol, and then, with r²SCAN+rVV10, the best at each charge that the defect held. A relaxation stops, often at its first step in the second functional, once it is predicted to gain under 4 meV more in the first or 8 meV in the second, and that gain is counted. One that runs out of steps may have up to 50 meV left. The size correction (after Kumagai and Oba) uses a static permittivity of 7.8 to 7.9 by axis.", "The remaining notes are on the crystal's structure and ground state.", "The gap in r²SCAN+rVV10 is typically 20 to 30% too narrow, by our tests.", "With spin–orbit coupling a gap in r²SCAN+rVV10 is usually too narrow, so it needn't be nearer the real one than the gap without."], "values": {"host_band_gap_eV": 2.77, "stable_charges": [2, 1, 0, -1, -2], "transition_levels": [{"charges": "+2/+1", "above_valence_band_eV": 0.35, "below_conduction_band_eV": 2.43}, {"charges": "+1/0", "above_valence_band_eV": 0.79, "below_conduction_band_eV": 1.98}, {"charges": "0/-1", "above_valence_band_eV": 1.71, "below_conduction_band_eV": 1.07}, {"charges": "-1/-2", "above_valence_band_eV": 1.72, "below_conduction_band_eV": 1.05}], "formation_energy_with_fermi_level_at_valence_band_top_eV": {"+2": 0.39, "+1": 0.73, "0": 1.52, "-1": 3.22, "-2": 4.94}, "formation_energy_with_fermi_level_in_mid_gap_eV": 1.52, "growth_for_these_energies": {"favours_the_defect": "most", "chemical_potentials_from_elements_at_0_K_eV": {"Te": -0.09, "Cd": -0.94}, "in_equilibrium_with": ["solid MgTe from the Materials Project", "solid MgTe₂ from the Materials Project"]}, "opposite_growth": {"chemical_potentials_from_elements_at_0_K_eV": {"Te": -1.03, "Cd": 0.0}, "in_equilibrium_with": ["elemental Cd", "solid MgTe from the Materials Project"], "adds_to_formation_energy_eV": 1.89}, "unpaired_electrons": {"+2": 0, "+1": 1, "0": 0, "-1": 1, "-2": 0}, "capture_of_a_carrier": {"charge_before": -1, "captures": "hole", "zero_phonon_line_eV": 1.71, "relaxation_energy_eV": 0.89, "mean_phonon_energy_meV": 11, "huang_rhys_factor": 83.6, "classical_barrier_to_nonradiative_capture_eV": 0.19, "emission_peak_if_radiative_eV": 0.81, "emission_width_at_300_K_eV": 0.51}}, "structure": {"cell": {"a": 4.571, "c": 12.894}, "sites": [["Mg", "1a", 0, 0, 0], ["Mg", "2f", 0.5, 0.5, 0.2484], ["Cd", "1d", 0, 0, 0.5], ["Te", "2g", 0, 0.5, 0.1243], ["Te", "2g", 0, 0.5, 0.6285]], "relaxed_in": "r²SCAN+rVV10", "starting_structure": "a calculated one, made by putting other elements into a structure from the Materials Project or the Crystallography Open Database and relaxing it with the learned potential PET-OMat"}, "ground_state": {"method": "r²SCAN+rVV10", "program": "our DFT code", "energy_above_hull_meV_per_atom": 2, "magnetic_order": "none"}, "notes_on_the_results": {"notes": ["Aligned by the mean electrostatic potential, HSE06's valence-band top lies 0.27 eV below r²SCAN+rVV10's, and its conduction-band bottom 0.06 eV above r²SCAN+rVV10's, whose gap is 2.44 eV with the supercell's settings. These values leave out spin–orbit coupling, which narrows the ground state's gap by 0.25 eV. Unless it is said below, a deep level stays put while those edges move, so its depth changes by that edge's shift.", "At a charge of +2, it has 4 Te at 2.93 to 2.99 Å, where Cd had 4 Te at 2.82 Å. At a charge of +1, with one unpaired electron and 89% of the atoms' spin on two Te, it has 4 Te at 2.92 to 3.36 Å, where Cd had 4 Te at 2.82 Å, and lies 0.6 Å off the site. At a charge of 0, it has 3 Te at 2.91 to 2.96 Å, where Cd had 4 Te at 2.82 Å (of which 1 Te is now 3.77 Å away), and lies 1.1 Å off the site. At a charge of −1, with one unpaired electron and 60% of the atoms' spin on one Te, it has 3 Te at 2.90 to 3.40 Å and 1 Mg at 3.06 Å, where Cd had 4 Te at 2.82 Å (of which 1 Te is now 3.90 Å away), and lies 1.5 Å off the site, and one Te atom has moved 1.0 Å away from the defect's site. At a charge of −2, it has 2 Mg at 2.85 Å and 2 Te at 2.90 to 3.06 Å, where Cd had 4 Te at 2.82 Å (of which 2 Te are now 3.99 Å away), and lies 1.9 Å off the site, and one Te atom has moved 1.5 Å away from the defect's site.", "These energies put the crystal 2 meV per atom above its competing phases of other formulas, which is within the functional's error, so it is taken as level with them, which narrows the chemical potentials' range or fixes them.", "At a charge of −1 the defect can capture a hole from the valence-band top, which frees 1.71 eV. The atoms then move, by 14.5 amu^½ Å in mass-weighted distance, and give 0.89 eV to phonons, so the emission peaks at 0.81 eV. Of that relaxation, 0.08 eV is the correction for the cell's size, mostly for the ions' polarisation beyond it. The motion and its forces are only those within the cell. By the forces that set off that motion, the phonons' mean energy is 11 meV, and so the Huang–Rhys factor is 84. That makes the band 0.23 eV wide at half its height in the cold, and 0.51 eV at 300 K. The two states' parabolas cross 0.19 eV up, which is the classical barrier to capture without light. Any error in HSE06's gap passes into these energies. Stiff modes rule the phonons' mean energy, so the Huang–Rhys factor is a lower bound. In our tests in GaN, this method's emission peaks were 0.15 to 0.9 eV too low.", "With the Fermi level less than 0.30 eV below the conduction-band bottom its energy is below zero, so it would form until it had pushed the Fermi level back.", "The charge −1 is stable by only 0.01 eV, which is within this method's error, so it may not be stable at all. Places off the site weren't searched at a charge of +4, and so small an ion may lie lower at one. Only the nearest neighbours are listed, so longer bonds may be left out. HSE06 often makes so wide a gap too narrow, by a few tenths of an eV or, in the widest, by over 2 eV, so levels may lie further from one edge or both than is given, and one just inside the true gap may be missed. The edges' error also passes into the formation energies of charged states, and of those with a shallow or localised carrier."]}, "run_times": {"this_property": ["Our DFT code, r²SCAN single point, 2 runs (8 atoms): 7 s (32 k-points) and 13 s (128 k-points) on 4 vCPUs (Intel Xeon).", "Our DFT code, r²SCAN single point with band energies, 3 runs (8 atoms): from 9 s (32 k-points, bands at 3 k-points) to 15 s (147 k-points, bands at 4 k-points) on 4 vCPUs, summing to 38 s.", "Our DFT code, HSE06 single point with band energies (8 atoms, 36 k-points, bands at 2 k-points): 54 s on 16 vCPUs (AMD EPYC).", "Our DFT code, r²SCAN DFPT Γ-point phonons, permittivity and Born charges with their ground state (8 atoms, 72 k-points, further k-points of its own for the field's response): 49 s on 16 vCPUs (AMD EPYC).", "pydefect, finite-size charge corrections, 24 runs: 2 to 3 s each on 4 vCPUs (AMD EPYC), summing to 49 s.", "Its runs, timed or not, include those on the perfect crystal, and any on an element, but not those behind its hull of competing phases."]}}